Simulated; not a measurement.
{"subject": "Diffusion of one Ag adatom on Ag(111) under 1.5% of biaxial compression", "series": ["Adatoms on Ag(111) under 1.5% of biaxial compression, in which the adatom changes", "Ag adatoms on Ag(111), under strain, in which the biaxial strain changes"], "substrate": "The cell has Ag₆₄ and one adatom, in 11.36 × 11.36 Å at 60°, and is 22.6 Å high. It was cut from the fcc crystal (a = 4.077 Å in r²SCAN+rVV10), with close-packed rows along x, and its lowest 32 atoms are held. The clean slab was relaxed in each semilocal method, also from one random shake, which found nothing lower by over 0.02 eV. No other reconstruction was tried, whatever the real face does.", "method": {"r²SCAN+rVV10": "Plane-wave PAW in the DFT code, with a cutoff of 450 eV (the middle of a smooth one), 3 × 3 k-points centred on Γ, Gaussian smearing of 0.15 eV extrapolated to zero, and a dipole correction. Sites and saddles were run without spin, unless a test of each found a lower magnetic state. Each site and saddle is converged to 0.03 eV/Å on DFT's own forces, and each saddle's DFT curvature along its path is negative or nearly zero, unless a doubt says otherwise. Forces had an SCF tolerance of 1e-6 eV an atom, which is looser than the default. Each energy had the default, and the program's search for lower electronic states.", "PBEsol": "Converged in the same way at its own lattice constant (-0.6%), with a cutoff of 420 eV. Its points began at r²SCAN+rVV10's, and it had no search of its own for other sites or paths.", "RPBE": "Converged in the same way at its own lattice constant (+3.3%), with a cutoff of 420 eV. Its points began at r²SCAN+rVV10's, and it had no search of its own for other sites or paths.", "search": "The learned potential PET-MAD-S v1.6.0, corrected to this case's 9 r²SCAN+rVV10 points, proposed the structures. From 6 unlike places it found 2 sites and traced 1 path between sites, and 4 exchanges with one surface atom, of which DFT followed the lowest if it came within about 0.6 eV of the hops. Every energy here is DFT's, but which sites a saddle joins, and the stability of each point in other directions, rest on that corrected potential.", "left_out": "The energies have no zero-point or thermal part, and no spin–orbit coupling. The cell is neutral, and the surface has no defects but those named."}, "known_errors": ["No measurement on a strained, capped, alloyed or partly covered metal was compared. Against 87 measured barriers on flat faces, mostly of metals, r²SCAN+rVV10's median error is 26% (0.08 eV), more often too high than too low, which misses our mark of 20%. Between cases that share an adatom or a substrate and differ by over 0.1 eV, it has the right order in 169 of 186 pairs, with a mean error of 47% of the mean difference. The measurements have errors too, and those of different laboratories sometimes differ severalfold. On the 67 that all three have, the median errors are 25% in r²SCAN+rVV10, 26% in PBEsol and 19% in RPBE.", "Against 26 measured adsorption energies of metal atoms, nearly all on metals, r²SCAN+rVV10's median error is 26% (0.53 eV; always guessing the measured median gives 15%), and it binds too strongly in 21. That misses our mark of 10%.", "A harder search from other starts, begun on another potential, was made for 24 random cases of this sort. It changed none of 31 barriers by over 0.03 eV, and 2 more had a value in only one of the searches. Rearranged structures are only met by chance, and it met one over 0.1 eV below the usual search's lowest in 1 of those cases. In one its lowest site was 1.6 eV (20%) higher.", "In 15 random cases on flat metals, two more layers with a finer k-mesh and more vacuum changed barriers by a mean of 0.01 eV (2% of their mean size) and at most 0.03 eV, and adsorption energies by a mean of 0.04 eV (1% or less of their mean size) and at most 0.14 eV. In 1 case the larger cell gave no barrier. In one more the two cells' lowest sites were unlike structures, 2.8 eV apart.", "In 11 random cases on flat metals, a wider cell changed barriers by a mean of 0.01 eV (3% of their mean size) and at most 0.07 eV, and adsorption energies by a mean of 0.04 eV (1% of their mean size) and at most 0.11 eV. In one more the two cells' lowest sites were unlike structures, 1.1 eV apart."], "meanings": "An adsorption energy is from the clean slab and the free atom, and is negative where the atom binds. A barrier for hopping is the highest saddle on the lowest route that was found from the adatom's lowest site to a copy of it, less that site's energy. A structure counts as rearranged, and not as a site, if an atom of the slab has left its place, or if the adatom lies over 2 Å below where it would touch the slab from above (by covalent radii).", "energies_eV": {"barrier for hopping, in the easiest direction": {"r²SCAN+rVV10": 0.054, "PBEsol": 0.06, "RPBE": 0.047}, "adsorption energy": {"r²SCAN+rVV10": -2.326, "PBEsol": -2.299, "RPBE": -1.479}}, "agreement_between_methods": ["The barrier for hopping spans 0.013 eV among these 3 methods, or 24% of their mean size.", "The adsorption energy spans 0.847 eV among these 3 methods, or 42% of their mean size.", "They agree on the sign of each energy that more than one of them gives."], "rates_per_second": {"about": "At 25, 100, 250 and 400 °C, for crossing one copy of that saddle from the site that its barrier counts from, by transition-state theory with no tunnelling or recrossing. Every method takes r²SCAN+rVV10's prefactors, which treat the adatom alone, on a held slab, as a quantum harmonic oscillator. The prefactors haven't been checked against measurements, and an error of 0.1 eV in a barrier changes a rate 49-fold at 25 °C and 5.6-fold at 400 °C.", "hopping, in the easiest direction": {"prefactor": "1.3e12, 1.3e12, 1.3e12, 1.3e12 (from vibrations of 1.7, 1.7 and 3.8 THz at the site, and 2.3 and 3.8 THz across the saddle)", "note": "The barrier is under 3 kT from 25 °C in r²SCAN+rVV10, PBEsol and RPBE. The motion is then no longer by separate hops, and the rate is only a scale.", "r²SCAN+rVV10": "1.6e11, 2.4e11, 3.9e11, 5.1e11", "PBEsol": "1.2e11, 2.0e11, 3.4e11, 4.6e11", "RPBE": "2.1e11, 3.0e11, 4.5e11, 5.7e11", "fastest_over_slowest": "1.7, 1.5, 1.3, 1.3"}}, "routes_in_r²SCAN+rVV10": {"barrier for hopping, in the easiest direction": "Routes of this height span the whole plane. On the corrected potential one of them has 2 moves, of 1.6 and 1.6 Å, and advances by (-1.4, 2.5) Å."}, "sites_and_saddles_in_r²SCAN+rVV10": {"lowest site": {"place": "an fcc hollow (above no atom of the second layer)", "nearest_neighbours_A": "1 Ag at 2.71, 2 Ag at 2.72", "height_over_the_clean_slab's_outermost_atom_A": 2.11, "most_displaced_atom_of_the_slab": "Ag, by 0.04 Å", "adatom's_Bader_charge_e": 0.03, "adatom's_Hirshfeld_moment_muB": 0.0, "change_in_the_work_function_eV": -0.36, "atoms_around_the_adatom_A": "Ag 0.00 0.00 0.00; Ag 1.44 -0.83 -2.14; Ag 0.00 1.67 -2.14; Ag -1.45 -0.83 -2.14; Ag 2.83 1.64 -2.11; Ag 0.00 -3.27 -2.11; Ag -2.84 1.64 -2.11"}, "saddle of the hop": {"energy_over_the_lowest_site_eV": 0.054, "place": "a bridge", "nearest_neighbours_A": "2 Ag at 2.66, 1 Ag at 3.13, 1 Ag at 3.14", "height_over_the_clean_slab's_outermost_atom_A": 2.1, "most_displaced_atom_of_the_slab": "Ag, by 0.12 Å", "adatom's_Bader_charge_e": 0.03, "adatom's_Hirshfeld_moment_muB": 0.0, "change_in_the_work_function_eV": -0.36, "adatom's_rough_share_of_the_motion_along_the_path": 0.99, "atoms_around_the_adatom_A": "Ag 0.00 0.00 0.00; Ag -1.49 0.01 -2.20; Ag 1.49 0.01 -2.20; Ag 0.00 -2.39 -2.01; Ag 0.00 2.42 -2.01; Ag -2.85 -2.46 -2.11; Ag 2.85 -2.46 -2.11; Ag -2.85 2.48 -2.11; Ag 2.85 2.48 -2.11"}, "other site 1": {"energy_over_the_lowest_site_eV": 0.004, "place": "an hcp hollow (above an atom of the second layer)", "nearest_neighbours_A": "3 Ag at 2.72", "height_over_the_clean_slab's_outermost_atom_A": 2.12, "most_displaced_atom_of_the_slab": "Ag, by 0.04 Å", "adatom's_Bader_charge_e": 0.03, "adatom's_Hirshfeld_moment_muB": 0.0, "change_in_the_work_function_eV": -0.37, "atoms_around_the_adatom_A": "Ag 0.00 0.00 0.00; Ag -1.44 0.83 -2.15; Ag 1.45 0.83 -2.15; Ag 0.00 -1.67 -2.15; Ag 0.00 3.27 -2.11; Ag -2.83 -1.64 -2.11; Ag 2.84 -1.64 -2.11"}}, "clean_surface": {"work_function_eV": {"r²SCAN+rVV10": 4.55, "PBEsol": 4.66, "RPBE": 4.27}, "top_layer's_d_band_centre_from_the_Fermi_level_eV": {"r²SCAN+rVV10": {"Ag": -4.51}}}, "free_atom": {"moment_muB": {"r²SCAN+rVV10": 1.0, "PBEsol": 1.0, "RPBE": 1.0}}, "run_times": ["r²SCAN+rVV10 relaxation of a bulk metal in the DFT code (1 atoms): 8 s on 8 vCPUs (AMD EPYC).", "r²SCAN+rVV10 relaxation of a clean slab (64 atoms): 290 s on 16 vCPUs (AMD EPYC).", "search for sites and paths on the learned potential PET-MAD-S v1.6.0 (65 atoms): 176 s on 8 vCPUs (AMD EPYC).", "r²SCAN+rVV10 single points that steer the search in the DFT code, 2 runs (65 atoms): 90 to 263 s each on 16 vCPUs (AMD EPYC 9755, Intel Xeon 6975P-C).", "search for sites and paths on the learned potential PET-MAD-S v1.6.0, corrected to the DFT points so far, 2 runs (65 atoms): 140 to 246 s each on 8 vCPUs (Intel Xeon).", "r²SCAN+rVV10 points that settle a minimum, and its search for lower states, in the DFT code, 2 runs (65 atoms): 374 to 937 s each on 16 vCPUs (AMD EPYC, Intel Xeon).", "r²SCAN+rVV10 points that settle a saddle, and its search for lower states, in the DFT code (65 atoms): 988 s on 16 vCPUs (Intel Xeon Platinum 8488C).", "r²SCAN+rVV10 single point of a clean slab, with the search for lower states, in the DFT code (64 atoms): 331 s on 16 vCPUs (AMD EPYC).", "r²SCAN+rVV10 states of a free atom in the DFT code (1 atoms): 28 s on 8 vCPUs (AMD EPYC).", "r²SCAN+rVV10 single points for the adatom's vibrations in the DFT code, 2 runs (65 atoms): 332 to 358 s each on 16 vCPUs (AMD EPYC, AMD EPYC 9755).", "PBEsol relaxation of a bulk metal in the DFT code (1 atoms): 8 s on 8 vCPUs (AMD EPYC).", "PBEsol relaxation of a clean slab, 2 runs (64 atoms): 42 to 643 s each on 16 vCPUs (Intel Xeon).", "PBEsol single point of a clean slab, with the search for lower states, in the DFT code (64 atoms): 177 s on 16 vCPUs (AMD EPYC).", "PBEsol states of a free atom in the DFT code (1 atoms): 9 s on 8 vCPUs (AMD EPYC).", "PBEsol points that settle a minimum, and its search for lower states, in the DFT code, 2 runs (65 atoms): 476 to 536 s each on 16 vCPUs (Intel Xeon).", "PBEsol points that settle a saddle, and its search for lower states, in the DFT code (65 atoms): 511 s on 16 vCPUs (Intel Xeon).", "RPBE relaxation of a bulk metal in the DFT code (1 atoms): 8 s on 8 vCPUs (AMD EPYC).", "RPBE relaxation of a clean slab, 2 runs (64 atoms): 30 to 497 s each on 16 vCPUs (AMD EPYC 9755).", "RPBE single point of a clean slab, with the search for lower states, in the DFT code (64 atoms): 641 s on 16 vCPUs (Intel Xeon).", "RPBE states of a free atom in the DFT code (1 atoms): 10 s on 8 vCPUs (AMD EPYC).", "RPBE points that settle a minimum, and its search for lower states, in the DFT code, 2 runs (65 atoms): 282 to 482 s each on 16 vCPUs (AMD EPYC, AMD EPYC 9755).", "RPBE points that settle a saddle, and its search for lower states, in the DFT code (65 atoms): 611 s on 16 vCPUs (Intel Xeon)."]}